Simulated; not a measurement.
{"formula": "Tl2MnOsO6", "space_group": "Fm-3m", "property": "magnetic ground state among collinear orders", "method": {"name": "r²SCAN+U (U = 1.7 eV on Mn)", "program": "dft", "known_error": "On oxides and halides with a U in our tests, it told rightly whether a magnet has a net moment or is an antiferromagnet in 158 of 184, missed measured ordered moments by 0.3 μB on average, and gave an order to 10 of 11 that really have none. Its competing phases and elements may have used any of our builds. Put on one zero, their energies agreed within 0.13 meV per atom in nine of ten, but about one magnetic run in fifty ended in another state."}, "notes": ["The moments are spins alone, and a site's is that within a sphere whose radius is about 0.4 of its atom's shortest bond.", "The values with spin–orbit coupling rest on a further run, with no atom moved and the spins started along c. All the others leave it out."], "caution": "Some of these results are doubtful; see the notes after them.", "values": {"magnetic_order": "antiferromagnetic", "kind_of_order_is_decided_in_this_method": true, "net_moment_μB_per_formula_unit": 0.0, "site_moments_μB": {"Mn": [4.25, -4.25]}, "with_spin_orbit": {"sizes_of_spin_moments_μB": {"Mn": 4.25}}, "without_it_on_the_same_k_points": {"sizes_of_spin_moments_μB": {"Mn": 4.25}}, "list_of_orders": [{"order": "the ground state's order (spins opposed in half of the Mn–Mn pairs at 5.74 Å)", "energy_meV_per_magnetic_atom": -9.8}, {"order": "spins opposed in 2/3 of the Mn–Mn pairs at 5.74 Å", "energy_meV_per_magnetic_atom": -6.6}, {"order": "parallel spins", "energy_meV_per_magnetic_atom": 0}]}, "structure": {"cell": {"a": 8.11}, "sites": [["Tl", "8c", 0.25, 0.25, 0.25], ["Mn", "4a", 0, 0, 0], ["Os", "4b", 0.5, 0.5, 0.5], ["O", "24e", 0.2701, 0, 0]], "relaxed_in": "r²SCAN+U (U = 1.7 eV on Mn)", "starting_structure": "a calculated one from the Open Quantum Materials Database"}, "ground_state": {"method": "r²SCAN+U", "program": "dft", "energy_above_hull_meV_per_atom": 81}, "notes_on_the_results": {"notes": ["By their coarse meshes of k-points, the list's energies can be several meV off.", "Spins are opposed in half of the Mn–Mn pairs at 5.73 Å and in all at 8.11 Å. The spins form alternating (111) layers, 4.7 Å apart.", "This is the lowest state found from five collinear starts. The list's distances and energies, per Mn, are from rougher runs with fewer k-points, on the structure relaxed from parallel spins. With the two compared states relaxed and with the full k-points, this state lies 12.5 meV per Mn below parallel spins.", "The electrons with a U may settle in several states, and this is the lowest that a search found in this cell.", "The crystal comes out as a metal with its U, which suits insulators: a U favours moments, and an order of charges or orbitals that would open a gap can be missed."]}}